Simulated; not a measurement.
{"formula": "Rb2KScF6", "space_group": "I4/m", "property": "surface energy and band edges", "of": {"face": "(0 0 1)", "terminations": ["KScF4, with F at 2.02 Å beneath it as cut", "F, with 2 Rb at 0.26 Å beneath it as cut"]}, "method": {"name": "r²SCAN on a slab, with HSE06 for the band edges that are marked so", "program": "dft", "known_error": "In our tests on ten faces, ionisation energies were on average 0.4 eV off in HSE06 and 0.8 in r²SCAN, and up to 1.1 and 1.7 too low (MgO), and seven faces' affinities 0.3 and 0.4 eV off on average, and up to 0.9 and 1.2; the surface energy is untested."}, "notes": ["The band edges are the crystal's own, and leave out the face's states in the gap, which either side may hold.", "The cut breaks 20.2 Rb–F (2.87 to 3.58 Å), 2.5 K–F (2.55 Å) and 2.5 Sc–F (2.02 Å) bonds per nm², for the two new faces together.", "The slab's two sides differ, so its energy and stress are their means, and any pair of numbers is in the order of the terminations.", "The slab is bare and stoichiometric. A learned potential (PET-OMat) chose its cut and starting positions, from which r²SCAN relaxed it, with its middle held. A reconstruction may have been missed.", "The remaining notes are on the crystal's structure and ground state.", "The gap of a halide in r²SCAN is typically 25 to 35% too narrow, by our tests."], "caution": "Some of these results are doubtful; see the notes after them.", "values": {"mean_surface_energy_J_per_m2": 0.46, "ionisation_energy_eV": [7.49, 7.4], "electron_affinity_eV": [-0.06, -0.14], "ionisation_energy_hse06_eV": [8.53, 8.49], "electron_affinity_hse06_eV": [-0.29, -0.33], "filled_surface_states_above_valence_top_eV": 1.5, "mean_tensile_surface_stress_averaged_over_directions_N_per_m": 0.3, "outer_atoms_move_out_from_slab_middle_A": [{"K": 0.2, "Sc": -0.28, "F": -0.11}, {"F": -0.02}]}, "structure": {"cell": {"a": 6.298, "c": 9.151}, "sites": [["Rb", "4d", 0, 0.5, 0.25], ["K", "2a", 0, 0, 0], ["Sc", "2b", 0, 0, 0.5], ["F", "4e", 0, 0, 0.2789], ["F", "8h", 0.2239, 0.3379, 0]], "relaxed_in": "r²SCAN", "starting_structure": "a measured one from the Crystallography Open Database", "slab": {"atoms": 50, "thickness_A": 22.9, "surface_cell": {"a": 6.3, "b": 6.3, "gamma": 90.0}}}, "ground_state": {"method": "r²SCAN", "program": "dft", "energy_above_hull_meV_per_atom": 0, "magnetic_order": "none"}, "notes_on_the_results": {"notes": ["The slab's lowest empty level lies 0.5 eV below the crystal's conduction band. It isn't counted as a state of the face, since it is bound by under 0.7 eV, if at all, and so probably spreads into the vacuum.", "The gap is wider than any in our tests, so the band edges may be off by more than in those.", "Another cut of this face gives 0.38 J/m²."]}, "run_times": {"this_property": ["The learned potential PET-OMat, first guess at the structure, which DFT may not use (10 atoms): 9 s on 4 vCPUs (AMD EPYC).", "The learned potential PET-OMat, screening and relaxations of candidate slabs, 3 runs (at most 128 atoms): from 93 s (1 face) to 11 min (13 faces) on 16 vCPUs (AMD EPYC), summing to 15 min.", "r²SCAN relaxation in a fixed cell, 7 runs (cell with vacuum): from 16 s (30 atoms, 9 k-points, 4 steps) to 60 s (100 atoms, 4 k-points, 7 steps) on 16 vCPUs (AMD EPYC), summing to 3.8 min.", "r²SCAN single point, 9 runs (cell with vacuum): from 13 s (40 atoms, 4 k-points) to 55 s (100 atoms, 9 k-points) on 16 vCPUs (AMD EPYC), summing to 3.9 min.", "r²SCAN single point, 6 runs: from 10 s (10 atoms, 96 k-points) to 26 s (30 atoms, 16 k-points, cell with vacuum) on 4 vCPUs (AMD EPYC), summing to 98 s.", "r²SCAN single point with band energies, 3 runs (cell with vacuum): from 18 s (50 atoms, 16 k-points, bands at 11 k-points) to 1.9 min (100 atoms, 9 k-points, bands at 20 k-points) on 16 vCPUs (AMD EPYC), summing to 3.1 min.", "r²SCAN single point with band energies, 2 runs (10 atoms, bands at 1 k-point): 5 s (3×3×3 k-mesh) and 7 s (4×4×4 k-mesh) on 4 vCPUs (AMD EPYC).", "HSE06 single point with band energies (10 atoms, 3×3×3 k-mesh, bands at 2 k-points): 9 s on 16 vCPUs (AMD EPYC).", "HSE06 single point, 3 runs (4 k-points, cell with vacuum): from 21 s (30 atoms) to 79 s (60 atoms) on 16 vCPUs (AMD EPYC), summing to 2.5 min.", "Together these used 7.8 vCPU-hours.", "These runs were for 4 cuts of its faces together."]}}